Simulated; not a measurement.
{"formula": "SnTeSe4", "space_group": "C2/m", "property": "lattice thermal conductivity", "of": {"temperature_K": 300}, "method": {"name": "the phonons' Boltzmann equation with three-phonon, four-phonon and isotope scattering, and wave-like tunnelling between branches, on forces from r²SCAN+rVV10", "program": "The DFT code, phono3py 4.13 and FourPhonon 1.3, with our own scripts for the force constants", "known_error": "In our test of r²SCAN+rVV10 near 300 K on 14 crystals of layers or chains, and none of molecules, it was typically a factor of 1.4 from the measured value, and mostly too high."}, "notes": ["The crystal is taken as perfectly ordered, and any mixing of its elements on one kind of site, as in a solid solution, would usually lower the conductivity, and greatly if their masses differ widely.", "The conductivity is a mean over directions, for the perfect lattice as it is at 0 K, whether or not that survives to this temperature.", "The force constants were fitted to the forces in 244 randomly displaced supercells, with Born charges found by perturbation theory with r²SCAN.", "Across weak bonds the value is the least sure: in three layered crystals, other random supercells moved it by 11 to 24%, and the ratio of the best direction to the worst by up to 37%.", "The strongest bonds set the cubic forces' share, which says little of a loosely held atom.", "The carriers' medians are weighted by the heat that each mode carries, and that of the free path needn't be the product of the other two. These medians follow whichever modes still carry the heat, so more scattering can raise them.", "The carriers' speed along a direction is only its part that way, and the figures that name no direction are of the mean.", "Branches are counted from the lowest at each wavevector.", "The phonons' mesh has 2,090 wavevectors, and a listed mode's share of the heat is that of all its equivalent wavevectors together. The modes nearest Γ also stand for the longer waves that the mesh misses, so their shares, and those of the lowest frequencies, depend on the mesh.", "Tunnelling between branches is in the conductivity, and is left out of the shares of the heat and of the medians.", "An element's sites are numbered in the order in which the structure lists them.", "Wavevectors q are in the reciprocal axes of the conventional cell.", "The values leave out spin–orbit coupling."], "caution": "The crystal's structure or ground state is in some doubt; see the notes after the results.", "structure": {"cell": {"a": 12.688, "b": 3.883, "c": 6.71, "beta": 100.12}, "sites": [["Sn", "2a", 0, 0, 0], ["Te", "2d", 0, 0.5, 0.5], ["Se", "4i", 0.1316, 0, 0.3676], ["Se", "4i", 0.3716, 0, 0.114]], "relaxed_in": "r²SCAN+rVV10", "starting_structure": "a calculated one from the Open Quantum Materials Database"}, "values": {"conductivity_W_per_m_K": 3.8, "conductivity_by_axis_W_per_m_K": {"a": 1.2, "b": 5.4, "c": 4.9}, "principal_conductivities_W_per_m_K": [1.1, 4.9, 5.4], "isotopically_pure_conductivity_W_per_m_K": 3.9, "conductivity_in_100_nm_grains_W_per_m_K": 2.6, "conductivity_by_axis_within_one_100_nm_grain_W_per_m_K": {"a": 0.67, "b": 3.7, "c": 3.4}, "frequency_below_which_heat_is_carried_in_100_nm_grains_cm-1": {"50%": 45, "90%": 120}, "percent_of_heat_by_the_lowest_three_branches_in_100_nm_grains": 65, "lattice_thermal_diffusivity_mm2_per_s": 2.6, "isochoric_heat_capacity_MJ_per_m3_K": 1.48, "heat_carriers": {"median_free_path_nm": 38, "median_speed_km_per_s": 1.9, "median_lifetime_ps": 18, "percent_of_heat_capacity_that_carries_half_the_heat": 1.8}, "heat_carriers_along_the_best_direction": {"median_speed_km_per_s": 1.8, "median_lifetime_ps": 14, "percent_of_heat_capacity_that_carries_half_the_heat": 1.2}, "heat_carriers_along_the_worst_direction": {"median_speed_km_per_s": 1.1, "median_lifetime_ps": 52, "percent_of_heat_capacity_that_carries_half_the_heat": 0.16}, "frequency_below_which_heat_is_carried_cm-1": {"50%": 36, "90%": 99}, "percent_of_heat_by_frequency_cm-1": {"0 to 20": 21, "20 to 40": 35, "40 to 60": 20, "60 to 80": 9, "80 to 100": 5, "100 to 120": 3, "120 to 140": 2, "over 140": 5}, "percent_of_heat_by_branch": {"1": 20, "2": 26, "3": 29, "4": 8, "5": 5, "6": 3, "7 to 18": 10}, "modes_that_carry_the_most_heat": [{"branch": 3, "at": "q = (1/5, 1/19, 0)", "equivalent_wavevectors": 4, "frequency_cm-1": 21, "speed_km_per_s": 3.6, "lifetime_ps": 68, "percent_of_heat": 2.0}, {"branch": 2, "at": "q = (0, 1/19, 0)", "equivalent_wavevectors": 2, "frequency_cm-1": 10, "speed_km_per_s": 2.3, "lifetime_ps": 290, "percent_of_heat": 1.7}, {"branch": 3, "at": "q = (0, 1/19, 1/11)", "equivalent_wavevectors": 4, "frequency_cm-1": 26, "speed_km_per_s": 3.9, "lifetime_ps": 50, "percent_of_heat": 1.6}, {"branch": 3, "at": "q = (1/5, 0, 0)", "equivalent_wavevectors": 2, "frequency_cm-1": 13, "speed_km_per_s": 2.3, "lifetime_ps": 200, "percent_of_heat": 1.5}, {"branch": 3, "at": "q = (0, 1/19, 0)", "equivalent_wavevectors": 2, "frequency_cm-1": 19, "speed_km_per_s": 4.1, "lifetime_ps": 69, "percent_of_heat": 1.4}, {"branch": 3, "at": "q = (0, 0, 1/11)", "equivalent_wavevectors": 2, "frequency_cm-1": 18, "speed_km_per_s": 3.8, "lifetime_ps": 77, "percent_of_heat": 1.3}, {"branch": 3, "at": "q = (1/5, 1/19, −1/11)", "equivalent_wavevectors": 4, "frequency_cm-1": 26, "speed_km_per_s": 3.7, "lifetime_ps": 46, "percent_of_heat": 1.3}, {"branch": 2, "at": "q = (0, 0, 1/11)", "equivalent_wavevectors": 2, "frequency_cm-1": 10, "speed_km_per_s": 2.2, "lifetime_ps": 210, "percent_of_heat": 1.1}], "heat_capacity_weighted_anharmonic_linewidth_percent_of_frequency": 2.9, "cubic_forces_at_classical_thermal_displacements_percent_of_harmonic": 17, "four_phonon_percent_of_heat_carrying_phonons_scattering": 6, "tunnelling_percent_of_conductivity": 4}, "ground_state": {"method": "r²SCAN+rVV10", "program": "dft", "energy_above_hull_meV_per_atom": 15, "magnetic_order": "none"}, "notes_on_the_results": {"notes": ["The direction of the lowest principal value lies along the normal to b and c.", "The conductivity would be 7% higher without four-phonon scattering, and 4% lower in the relaxation-time approximation.", "Our own correction for the longest sound waves, which phono3py's mesh samples poorly, gives 8% of the conductivity.", "The grains' walls are taken to scatter every phonon. The conductivity in grains includes 0.16 W/(m K) of tunnelling, which was calculated again with the walls' scattering added to the modes' widths. The values by axis within one grain include tunnelling.", "Tunnelling isn't calculated again for the mean values without four-phonon scattering and with one isotope of each element, but is held at 0.16 W/(m K).", "By the fitted force constants, the lowest optical mode at Γ is 61 cm⁻¹, moving the atoms mostly along a, with 34% of its kinetic energy on Se (19% on Se1 and 15% on Se2), 33% on Te and 33% on Sn; and the lowest mode of the waves that double the cell, at the zone-boundary point q = (1, 0, 0), is 21 cm⁻¹, moving the atoms mostly along c, with 52% of its kinetic energy on Se (26% on Se1 and 26% on Se2), 25% on Te and 23% on Sn. Under 40 cm⁻¹ the fit can be off by tens of cm⁻¹, and can hide a weak instability. A mode can be low because its atoms are heavy, so these shares needn't show which atom is held most loosely.", "A separate calculation of its harmonic spectrum, by frozen waves, found no imaginary mode at its own wavevectors.", "The remaining notes are on the crystal's structure and ground state.", "The crystal's relaxation began in space group P-1 with 6 atoms in the primitive cell, and ended within 0.03 Å of the higher symmetry of space group C2/m.", "In r²SCAN+rVV10, a gap as narrow as this crystal's is often half the real one, or less."]}, "run_times": {"this_property": ["Drawing of randomly displaced supercells: 2 s on 4 vCPUs (AMD EPYC).", "r²SCAN+rVV10 single point, 248 runs: from 10 s (18 atoms, 36 k-points) to 49 s (30 atoms, 4×4×4 k-mesh) on 16 vCPUs (AMD EPYC), summing to 77 min.", "r²SCAN DFPT permittivity and Born charges with their ground state (6 atoms, 128 k-points, 432-point k-mesh for the density and further k-points of its own for the field's response): 2.5 min on 16 vCPUs (AMD EPYC).", "phono3py and FourPhonon, phonon Boltzmann transport with three-phonon scattering and randomly sampled four-phonon processes, after a fit of force constants to given forces (6 atoms, 2,090 three-phonon q-points): 6.4 min on 16 vCPUs (AMD EPYC).", "Together these used 23 vCPU-hours."]}}